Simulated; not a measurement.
{"film": "amorphous In–Ga–Zn oxide (In:Ga:Zn = 1:2:1)", "defect": "an oxygen vacancy", "method": "Plane-wave PAW DFT in VASP 6.6.1, with the potentials In_d, Ga_d_GW, Zn, O and H, at 450 eV, in a periodic amorphous cell of about 72 metal atoms, made self-consistent at the one k-point (¼, ¼, ¼). Each run begins with a rough one in PBEsol, which in a charged cell gives a BRMIX warning, as it starts from neutral atoms. Every run is a single point at a structure that r²SCAN relaxed in our DFT code, in a cell that a learned potential had quenched. A defect's structure is a minimum from a search about one site. It needn't be the lowest there, nor its charge the stable one. The cell has one defect for about 100 O, and a uniform background cancels any charge. Its O are matched to the perfect film's by the least movement, which also names any vacant site, and a distance from the defect is from the nearest of that site and its H. The O K edge is the absorption of X-rays by one O's 1s electron, in the dipole approximation, as the mean of three polarisations. The cell is made self-consistent, without spin, with a whole 1s electron or half of one taken from that O and from the cell, in the meta-GGA r²SCAN or LAK. With that density held, the empty levels are found at four special k-points. A line's energy is its level, plus the cost in total energy of the whole hole in the same functional, plus one constant for each method, which puts crystalline ZnO's highest peak at 537.6 eV, the median of seven published spectra, which span 1.1 eV. Lines are Gaussians, 1 eV wide at half height, and there are no vibrations or excitations of a second electron. Everything is for 528 to 548 eV. The edge is where the cross-section first reaches 0.25 Mb, the mean energy is weighted by it, and a peak is a maximum that stands out by 3% of the highest. An initial-state shift is the depth of r²SCAN's 1s level with no hole, less the mean in the perfect cell. For that, the levels of the half of the atoms that lie furthest from the defect are aligned with the perfect cell's. The O is the hydroxyl's, or at a vacancy the one within 4 Å whose level the vacancy changes most, up or down. It's compared with the O at the same site of the perfect film. A film's spectrum would be the mean over all its O. In, Ga and Zn count as bonded to O within 2.65, 2.35 and 2.5 Å, and to H within 2.45, 2.2 and 2.25, and H to O within 1.3.", "film's_making": "The film is modelled by 8 cubic, periodic and stoichiometric cells of 171 atoms, with no surface and no hydrogen of their own. A learned potential cooled each from a melt, at 10 K/ps from 1,900 to 700 K, at no pressure. r²SCAN relaxed the cells to zero pressure, though a cube keeps a shear stress of about 1 GPa, and aged them: it put a vacancy (neutral, and +2) or a proton at each O, or a hydride beside each metal atom, relaxed, undid that and relaxed again, and kept any form that was over 0.04 eV lower with no O–O or metal–metal bond. A wider search can still find lower ones. A sputtered or ALD film isn't made so, and its structure may differ.", "known_errors": "At three sites in r²SCAN with a whole hole, a 3×3×3 mesh in place of the four k-points changed the cross-section by 1% on average, and moved the edge and peaks by at most 0.1 eV, though a faint peak can come or go. No larger cell was tried, and no second code has repeated a spectrum.", "lab_check": "Six measured peaks of crystalline β-Ga₂O₃, In₂O₃ and Mg(OH)₂ were compared with our nearest ones. On the scale that we had fixed beforehand, from the highest peaks of ZnO and MgO, r²SCAN's with a whole hole were 1.0 eV off on average, or 30% of the peaks' spacing, which misses our bar of 15%. That matched different peaks of MgO, so after seeing the spectra we set the scale here on ZnO alone. On it the miss is 0.5 eV (15%) with a whole hole in either functional, which is no fresh test. Half a hole does as well on the oxides, but gives no separate first peak in the hydroxide. The heights weren't checked, and we found no measured spectrum of a film like these or of a defect.", "series": "O K edges: oxygen vacancies in amorphous In–Ga–Zn oxide (In:Ga:Zn = 1:2:1)", "cell": {"name": "cell 8, site 122", "atoms_with_no_defect": "In18 Ga36 Zn18 O99", "side_Å": 12.93, "film's_density_g/cm³": 5.66}, "charge": "0", "metals_about_the_vacant_site_in_the_perfect_film": "InGa2", "atoms_within_4_Å_of_the_defect_or_described_below,_by_their_numbers_in_this_cell,_xyz_in_Å": "the vacant site: 0.00 0.00 0.00; Ga 34: -0.12 -1.19 -0.79; Ga 29: 1.21 0.93 -0.23; O 150: -2.01 -0.94 -0.71; O 95: 1.09 2.13 1.34; O 106: 0.54 -2.84 -0.05; O 118: 0.91 2.37 -1.40; O 149: -2.39 0.47 1.60; O 102: -0.66 -1.89 -2.50; In 12: -3.20 0.68 -0.26; O 160: -2.09 2.27 -1.15; O 158: 3.13 0.99 -0.47; O 115: 2.08 -0.71 -2.49; In 16: -1.33 2.11 2.26; O 155: -0.18 0.78 3.31; Ga 22: -0.61 2.45 -2.40; Ga 26: 1.53 1.31 2.97; Ga 32: -2.61 -1.28 2.18; O 125: -0.37 0.96 -3.50; Ga 28: -2.48 -1.26 -2.52; O 111: -1.73 -2.79 1.85", "about_this_form": ["The film doesn't go back once this defect is undone, so its changes include a lasting rearrangement."], "O": "atom 111", "is": "the most changed O within 4 Å", "neighbours_(and_how_many_O_each_metal_has)": "Ga at 1.78 Å (4 O), Ga at 1.80 Å (4 O)", "from_the_defect_Å": 3.77, "in_the_perfect_film": "Ga at 1.85 Å (4 O), Ga at 1.90 Å (5 O), Ga at 2.05 Å (5 O)", "moved_from_there_Å": 0.62, "initial-state_shift_in_r²SCAN_eV": -0.69, "of_which_the_change_from_the_perfect_film_eV": -0.64, "absorption_in_the_perfect_film": {"cross-section_in_Mb_at_every_0.5_eV_from_528_eV": {"r²SCAN, whole hole": "0.00 0.00 0.00 0.00 0.00 0.00 0.01 0.05 0.14 0.30 0.58 0.89 1.04 1.08 1.08 1.02 0.89 0.76 0.70 0.66 0.63 0.65 0.71 0.65 0.56 0.47 0.40 0.37 0.41 0.44 0.41 0.36 0.33 0.33 0.35 0.38 0.38 0.38 0.41 0.44 0.44", "r²SCAN, half a hole": "0.00 0.00 0.00 0.00 0.00 0.01 0.03 0.07 0.14 0.25 0.41 0.62 0.82 0.99 1.11 1.20 1.14 0.96 0.89 0.87 0.83 0.86 0.87 0.82 0.73 0.61 0.51 0.49 0.54 0.55 0.49 0.43 0.42 0.41 0.43 0.44 0.43 0.44 0.46 0.46 0.47", "LAK, whole hole": "0.00 0.00 0.00 0.00 0.00 0.00 0.02 0.06 0.17 0.35 0.64 0.90 0.98 1.03 1.08 1.04 0.88 0.70 0.62 0.62 0.62 0.67 0.71 0.61 0.51 0.44 0.38 0.36 0.37 0.41 0.40 0.36 0.33 0.33 0.35 0.37 0.38 0.38 0.41 0.43 0.42"}, "peaks_in_eV_(and_Mb)": {"r²SCAN, whole hole": "534.7 (1.08), 539.0 (0.71), 542.5 (0.44)", "r²SCAN, half a hole": "535.6 (1.20), 538.8 (0.88), 542.3 (0.56)", "LAK, whole hole": "535.1 (1.08), 538.9 (0.71), 542.7 (0.41)"}, "edge_eV": {"r²SCAN, whole hole": 532.37, "r²SCAN, half a hole": 532.51, "LAK, whole hole": 532.26}, "mean_energy_eV": {"r²SCAN, whole hole": 538.71, "r²SCAN, half a hole": 539.05, "LAK, whole hole": 538.65}}, "absorption_with_the_defect": {"cross-section_in_Mb_at_every_0.5_eV_from_528_eV": {"r²SCAN, whole hole": "0.00 0.00 0.00 0.00 0.00 0.02 0.08 0.18 0.33 0.55 0.74 0.80 0.94 0.97 0.81 0.67 0.63 0.70 0.74 0.79 0.83 0.72 0.53 0.44 0.42 0.41 0.38 0.38 0.40 0.40 0.40 0.39 0.41 0.43 0.41 0.37 0.38 0.41 0.44 0.43 0.37", "r²SCAN, half a hole": "0.00 0.00 0.00 0.00 0.01 0.04 0.09 0.16 0.28 0.45 0.55 0.64 0.80 0.98 0.99 0.82 0.75 0.77 0.83 1.00 1.09 0.91 0.72 0.63 0.59 0.53 0.49 0.48 0.48 0.48 0.47 0.46 0.50 0.50 0.44 0.42 0.45 0.50 0.51 0.44 0.39", "LAK, whole hole": "0.00 0.00 0.00 0.00 0.00 0.02 0.09 0.21 0.37 0.61 0.79 0.81 0.90 0.93 0.80 0.64 0.59 0.66 0.72 0.77 0.79 0.69 0.52 0.43 0.42 0.41 0.38 0.37 0.38 0.39 0.39 0.38 0.41 0.43 0.40 0.35 0.35 0.39 0.43 0.41 0.35"}, "peaks_in_eV_(and_Mb)": {"r²SCAN, whole hole": "534.3 (0.98), 537.9 (0.83), 544.5 (0.43), 547.1 (0.44)", "r²SCAN, half a hole": "534.7 (1.02), 537.9 (1.10), 544.2 (0.51), 546.8 (0.51)", "LAK, whole hole": "534.3 (0.94), 537.8 (0.79), 544.4 (0.43), 547.1 (0.43)"}, "edge_eV": {"r²SCAN, whole hole": 531.76, "r²SCAN, half a hole": 531.9, "LAK, whole hole": 531.64}, "mean_energy_eV": {"r²SCAN, whole hole": 538.67, "r²SCAN, half a hole": 539.0, "LAK, whole hole": 538.57}}, "change_from_the_perfect_film_eV": {"edge": {"r²SCAN, whole hole": -0.61, "r²SCAN, half a hole": -0.62, "LAK, whole hole": -0.62}, "mean energy": {"r²SCAN, whole hole": -0.05, "r²SCAN, half a hole": -0.05, "LAK, whole hole": -0.08}}, "run_times": ["r²SCAN ground state, with core levels and field gradients, in VASP, 2 runs (170 to 171 atoms): 720 to 742 s each on 16 vCPUs (Intel Xeon).", "r²SCAN single point with a core hole, and its absorption at that density, in VASP, 2 runs (170 to 171 atoms): 2,608 to 2,723 s each on 16 vCPUs (AMD EPYC).", "r²SCAN single point with half a core hole, and its absorption at that density, in VASP, 2 runs (170 to 171 atoms): 1,942 to 2,633 s each on 16 vCPUs (AMD EPYC, Intel Xeon).", "LAK single point with a core hole, and its absorption at that density, in VASP, 2 runs (170 to 171 atoms): 2,075 to 2,506 s each on 16 vCPUs (AMD EPYC, Intel Xeon).", "LAK ground state, with core levels and field gradients, in VASP, 2 runs (170 to 171 atoms): 942 to 966 s each on 16 vCPUs (AMD EPYC, Intel Xeon)."]}